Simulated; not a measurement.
{"material": "P6₃/mmc NiSb(10-10) on Fm-3m Rh(100)", "family": "joints between two conductors", "design": {"substrate": "Rh", "film": "NiSb", "fit": 1}, "method": "One abrupt interface between two stoichiometric slabs in vacuum, at 0 K, with the film strained to the substrate. Indices are on the axes of each space group's standard setting. Each crystal was relaxed beforehand in r²SCAN+rVV10 in VASP. The learned potential PET-MAD ranked its faces and endings, and with D3 chose the arrangement, and but for magnetic metals and some other magnets set the film's thinning and inner displacements and each slab's far face, which DFT holds as they are. r²SCAN+rVV10 in our DFT code (PAW, 480 eV, dipole correction) relaxed up to 6 Å on each side of the interface, and the same atoms of each slab alone, for up to three pairs of endings. The values are those of the pair with the highest work of separation less the cost of its two cuts, which is the potential's less what the bare slabs gain in DFT.", "check_against_measurements": {"summary": "The works were compared with published values for 30 pairs. The 6 pairs of solid elements, whose values rest on estimated surface energies, were 0.27 J/m² off (root mean square), but the 24 of a metal on a carbide, nitride or boride, mostly measured as liquid drops and then raised by 28% (the median by which the solid metals' calculated surface energies exceed their liquids' measured surface tensions), were 1.3 J/m² too high on average, and their differences hardly beat predicting none (1.15 against 1.26 J/m²). The work functions of 41 faces, nearly all of elements, were 0.31 eV off, and 0.11 eV too low on average. Works between other compounds, and the distance, are unchecked. About a fifth of the library was added after this comparison: most of its magnets, ordered alloys and semimetals, every crystal of over 24 atoms, and those with Pr, Nd or a noble gas.", "properties": {"work of separation": {"bar": "missed, with an error in a change of 1.18 J/m², against a bar of 0.45 and 1.44 for predicting no change", "least_change_taken_as_resolved": "1.45 J/m²"}, "contact potential": {"bar": "missed, with an error in a change of 0.41 eV, against a bar of 0.30 and 0.82 for predicting no change", "least_change_taken_as_resolved": "0.45 eV"}}}, "warnings": ["Nothing tests how far the two crystals would react in time, or whether this interface could be grown. Other faces, endings or oxygen contents can give very different values."], "substrate": {"formula": "Rh", "space_group": "Fm-3m", "lattice_lengths_A": [3.795, 3.795, 3.795], "face": "(100)", "cells_in_the_ending": 1, "outer_planes_before_relaxing": "Rh, Rh at 1.9 Å", "bare_work_function_eV": 5.18}, "film": {"formula": "NiSb", "space_group": "P6_3/mmc", "lattice_lengths_A": [3.915, 3.915, 5.102], "face": "(10-10)", "cells_in_the_ending": 1, "outer_planes_before_relaxing": "Sb, Ni₂ at 1.1 Å, Sb at 2.3 Å", "on_the_relaxed_bare_face": "each element's outermost atom lies at a depth of 0.0 Å for Sb and 1.2 Å for Ni", "note": "The lattice lengths are the unstrained crystal's, and the bare levels the strained film's.", "bare_work_function_eV": 4.7}, "fit": "3 cells of NiSb(10-10) on 8 of Rh(100), with [1-210] along [001], in 57.6 Å² and 104 atoms; the film is strained by −0.8% and −3.1% in the plane and +2.0% along its normal", "values": {"work_of_separation_J_per_m2": 2.88, "shortest_distance_across_A": 2.38, "contact_potential_eV": -0.47}, "standard_errors": {}, "definitions": {"work_of_separation_J_per_m2": "The energy to part the interface into two relaxed slabs, with the film still strained.", "shortest_distance_across_A": "The shortest distance between an atom of the substrate and one of the film.", "contact_potential_eV": "The film's work function less the substrate's, on the bare faces that join."}, "search": ["the learned potential PET-MAD, with D3's dispersion, relaxed 32 placings, and has a work of separation of 2.92 J/m² for this one", "NiSb ends, before relaxing and in one cell of its face, in Sb, Ni₂ at 1.1 Å, Sb at 2.3 Å"], "other_endings": [], "bonding": "shortest distance across 2.38 Å (Sb–Rh, the film's atom first); contacts within 1.17 times their covalent radii and 0.7 Å of both atoms' shortest: Sb–Rh 15.6 per nm² at 2.38–2.72 Å, Ni–Rh 17.4 per nm² at 2.68–2.91 Å", "structure": {"cell_A": [[2.683, 2.683, 0.0], [-10.732, 10.732, 0.0], [0.0, 0.0, 40.32]], "symbols": "Rh Rh Rh Rh Rh Rh Rh Rh Rh Rh Rh Rh Rh Rh Rh Rh Rh Rh Rh Rh Rh Rh Rh Rh Rh Rh Rh Rh Rh Rh Rh Rh Rh Rh Rh Rh Rh Rh Rh Rh Rh Rh Rh Rh Rh Rh Rh Rh Rh Rh Rh Rh Rh Rh Rh Rh Sb Ni Ni Sb Sb Ni Ni Sb Sb Ni Ni Sb Sb Ni Ni Sb Sb Ni Ni Sb Sb Ni Ni Sb Sb Ni Ni Sb Sb Ni Ni Sb Sb Ni Ni Sb Sb Ni Ni Sb Sb Ni Ni Sb Sb Ni Ni Sb", "substrate_atoms": 56, "positions_from_the_learned_potential_A": [[-8.04, 8.05, 7.36], [-6.71, 9.39, 9.17], [-8.05, 8.05, 11.07], [-6.71, 9.39, 12.96], [-5.37, 10.73, 14.81], [-6.71, 9.39, 16.66], [-5.37, 10.73, 18.31], [-8.04, 10.73, 7.36], [-6.71, 12.07, 9.17], [-8.05, 10.73, 11.07], [-6.71, 12.07, 12.96], [-8.06, 10.75, 14.84], [-6.73, 12.09, 16.7], [-8.0, 10.69, 18.73], [-5.36, 5.36, 7.36], [-4.02, 6.71, 9.17], [-5.37, 5.37, 11.07], [-4.02, 6.71, 12.96], [-5.36, 5.36, 14.85], [-4.04, 6.72, 16.78], [-2.8, 8.16, 18.65], [-5.36, 8.05, 7.36], [-4.02, 9.39, 9.17], [-5.37, 8.05, 11.07], [-4.02, 9.39, 12.96], [-5.35, 8.04, 14.84], [-4.01, 9.38, 16.69], [-5.41, 8.09, 18.72], [-2.68, 2.68, 7.36], [-1.34, 4.02, 9.17], [-2.68, 2.68, 11.07], [-1.34, 4.02, 12.96], [-0.0, 5.37, 14.91], [-1.34, 4.03, 16.8], [-0.0, 5.36, 18.64], [-2.68, 5.36, 7.36], [-1.34, 6.71, 9.17], [-2.68, 5.37, 11.07], [-1.34, 6.71, 12.96], [-2.68, 5.37, 14.87], [-1.37, 6.73, 16.74], [-2.71, 5.39, 18.64], [-10.73, 10.73, 7.36], [-9.39, 12.07, 9.17], [-10.73, 10.73, 11.07], [1.34, 1.34, 12.96], [2.67, 2.69, 14.85], [-9.37, 12.06, 16.79], [-7.94, 13.3, 18.65], [0.01, 2.68, 7.36], [1.34, 4.02, 9.17], [0.0, 2.68, 11.07], [1.34, 4.02, 12.96], [0.0, 2.68, 14.87], [-1.32, 1.32, 16.74], [0.02, 2.66, 18.64], [-8.5, 11.17, 32.96], [-8.04, 13.39, 31.72], [-6.29, 11.64, 31.72], [-6.72, 9.38, 30.72], [-7.16, 12.51, 29.51], [1.33, 1.34, 28.38], [-7.6, 10.27, 28.38], [-5.37, 10.73, 27.2], [-8.5, 11.17, 26.12], [-8.03, 13.38, 24.86], [-6.26, 11.62, 24.92], [-6.71, 9.38, 23.75], [-7.31, 12.66, 22.44], [-9.31, 11.99, 20.69], [-7.67, 10.33, 21.56], [-5.38, 10.72, 20.71], [-4.93, 7.59, 32.96], [-4.46, 9.81, 31.72], [-2.71, 8.06, 31.72], [-3.14, 5.81, 30.72], [-3.58, 8.94, 29.51], [-5.83, 8.49, 28.38], [-4.03, 6.7, 28.38], [-1.8, 7.15, 27.2], [-4.93, 7.6, 26.12], [-4.49, 9.84, 24.92], [-2.72, 8.07, 24.85], [-3.14, 5.81, 23.85], [-3.44, 8.78, 22.43], [-5.77, 8.43, 21.56], [-4.12, 6.79, 20.67], [-1.49, 6.85, 20.43], [-1.35, 4.02, 32.96], [-0.88, 6.23, 31.72], [0.87, 4.48, 31.72], [0.44, 2.23, 30.72], [-0.01, 5.36, 29.51], [-2.25, 4.92, 28.38], [-0.45, 3.12, 28.38], [1.78, 3.57, 27.2], [-1.35, 4.02, 26.12], [-0.91, 6.26, 25.04], [0.89, 4.46, 25.04], [0.44, 2.23, 23.84], [-0.01, 5.36, 22.84], [-2.25, 4.93, 21.73], [-0.44, 3.12, 21.73], [1.48, 3.88, 20.43]], "relaxed_positions_A": [[-8.04, 8.05, 7.36], [-6.71, 9.39, 9.17], [-8.05, 8.05, 11.07], [-6.71, 9.39, 12.96], [-5.37, 10.73, 14.82], [-6.71, 9.39, 16.68], [-5.37, 10.73, 18.34], [-8.04, 10.73, 7.36], [-6.71, 12.07, 9.17], [-8.05, 10.73, 11.07], [-6.71, 12.07, 12.96], [-8.06, 10.74, 14.84], [-6.72, 12.08, 16.7], [-8.01, 10.7, 18.74], [-5.36, 5.36, 7.36], [-4.02, 6.71, 9.17], [-5.37, 5.37, 11.07], [-4.02, 6.71, 12.96], [-5.36, 5.36, 14.85], [-4.04, 6.73, 16.77], [-2.8, 8.16, 18.67], [-5.36, 8.05, 7.36], [-4.02, 9.39, 9.17], [-5.37, 8.05, 11.07], [-4.02, 9.39, 12.96], [-5.36, 8.04, 14.84], [-4.02, 9.38, 16.7], [-5.4, 8.08, 18.74], [-2.68, 2.68, 7.36], [-1.34, 4.02, 9.17], [-2.68, 2.68, 11.07], [-1.34, 4.02, 12.96], [-0.0, 5.37, 14.9], [-1.34, 4.02, 16.78], [-0.0, 5.37, 18.63], [-2.68, 5.36, 7.36], [-1.34, 6.71, 9.17], [-2.68, 5.37, 11.07], [-1.34, 6.71, 12.96], [-2.68, 5.37, 14.87], [-1.36, 6.73, 16.75], [-2.71, 5.39, 18.63], [-10.73, 10.73, 7.36], [-9.39, 12.07, 9.17], [-10.73, 10.73, 11.07], [1.34, 1.34, 12.96], [2.67, 2.69, 14.85], [-9.37, 12.05, 16.77], [-7.94, 13.3, 18.67], [0.01, 2.68, 7.36], [1.34, 4.02, 9.17], [0.0, 2.68, 11.07], [1.34, 4.02, 12.96], [0.0, 2.68, 14.87], [-1.32, 1.32, 16.75], [0.02, 2.66, 18.63], [-8.5, 11.17, 33.0], [-8.04, 13.39, 31.76], [-6.29, 11.64, 31.76], [-6.71, 9.38, 30.76], [-7.16, 12.52, 29.55], [1.33, 1.34, 28.42], [-7.6, 10.28, 28.42], [-5.37, 10.73, 27.24], [-8.5, 11.18, 26.16], [-8.03, 13.38, 24.9], [-6.26, 11.62, 24.95], [-6.71, 9.39, 23.78], [-7.3, 12.65, 22.48], [-9.31, 11.99, 20.71], [-7.66, 10.33, 21.6], [-5.38, 10.73, 20.73], [-4.92, 7.6, 33.0], [-4.46, 9.81, 31.76], [-2.71, 8.06, 31.76], [-3.14, 5.81, 30.76], [-3.58, 8.94, 29.55], [-5.82, 8.49, 28.42], [-4.03, 6.7, 28.42], [-1.8, 7.15, 27.24], [-4.93, 7.6, 26.16], [-4.48, 9.84, 24.95], [-2.72, 8.07, 24.9], [-3.15, 5.82, 23.84], [-3.45, 8.8, 22.48], [-5.77, 8.44, 21.6], [-4.11, 6.79, 20.71], [-1.47, 6.83, 20.39], [-1.35, 4.02, 33.0], [-0.88, 6.23, 31.76], [0.87, 4.49, 31.76], [0.44, 2.23, 30.76], [-0.0, 5.36, 29.55], [-2.25, 4.92, 28.42], [-0.45, 3.12, 28.42], [1.78, 3.57, 27.24], [-1.35, 4.02, 26.16], [-0.91, 6.27, 25.05], [0.9, 4.46, 25.05], [0.45, 2.22, 23.84], [-0.0, 5.36, 22.84], [-2.25, 4.92, 21.73], [-0.44, 3.12, 21.73], [1.46, 3.9, 20.39]], "largest_force_eV_per_A": 0.011}, "run_times": ["structure search with the learned potential PET-MAD and D3 (104 atoms): 155 s on 16 vCPUs (AMD EPYC).", "r²SCAN+rVV10 relaxation of a slab in our DFT code, 3 runs (48 to 104 atoms): 57 to 471 s each on 16 vCPUs (Intel Xeon).", "r²SCAN+rVV10 single point of a slab in our DFT code, 3 runs (48 to 104 atoms): 82 to 268 s each on 16 vCPUs (Intel Xeon)."]}